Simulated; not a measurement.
{"material": "amorphous SiO₂/largely crystalline HfO₂ with an oxide layer of 75% Nd and 25% In", "family": "dipole layers between amorphous silica and largely crystalline hafnia", "design": {"dopant": "In", "codopant": "Nd", "share": 75}, "added_cations_1e14_per_cm2": {"In": 1.81, "Nd": 5.44}, "method": "Learned potentials made this structure. NEP89 quenched the two films, and PET-MAD relaxed them, and then, with every mass set to 25 u, melted the middle of the stack at 5000 K, held it at 3200 K for 4.5 ps, cooled it to 1400 K in 9 ps and then to 100 K, and relaxed it. r²SCAN in our DFT code at 500 eV (PAW, Γ point, dipole correction) then relaxed it for up to 12 steps, towards 0.12 eV/Å. Atoms tagged 0 stayed where the potentials put them, and those tagged 2 moved as one body. The undoped stacks' and crystalline oxides' values were calculated beforehand in our DFT code, with the same PAW files. A threshold shift is the vacuum step of a blank, which is the same stack with a layer of HfO₂, less this stack's. The learned potential is poor for open 4f shells, so it melted La in place of Nd, and only the DFT relaxation tells the two apart. There Nd is trivalent, with its 4f electrons held in the core, so their levels are left out of the gap.", "check_against_measurements": "This method missed its check: for six elements, differences between mean shifts were 0.32 V off, where 0.25 was allowed and predicting no change gives 0.44. That supports a large change's direction, and not its size. The other quantities are unchecked. No measured shift was compared for In. No measured shift was compared for Nd.", "limits": "There is no silicon channel, gate metal or fixed charge, and the layer was put at the interface by hand. The potentials have no explicit long-range electrostatics. PET-MAD's energies favour large dipoles more than r²SCAN's do, so it probably exaggerates differences between layers. The slab's free faces can set its gap. The melt's height is fixed by an assumed volume for each oxide, which the added thickness mostly repeats.", "note": "This is one small glass. Its step scatters from glass to glass by 0.6 to 1.2 V, depending on the layer, so only the mean of many is a prediction. A state's shares are as our DFT code divides it among the atoms, and another division would give other shares.", "caution": "Some of these results are doubtful; see the notes after them.", "zero_of_the_shifts": "The blank only adds HfO₂ to HfO₂, which should shift nothing, yet its vacuum step lies 0.26 ± 0.05 V from that of the stack with no layer, for an unknown cause. So the zero of these shifts is unsure by about that much, and those from the blank were mostly more negative than the measured ones.", "threshold_shift_of_all_cells_V": {"mean": -0.506, "standard_error": 0.07, "cells": 128, "mean_from_the_stack_with_no_layer": -0.242}, "r2SCAN": {"vacuum_step_hafnia_less_silica_eV": -0.622, "slab_gap_eV": 3.796, "highest_filled_state_shares": {"O": 0.94, "Si": 0.01, "Hf": 0.01, "Nd": 0.03, "In": 0.0}, "lowest_empty_state_shares": {"O": 0.57, "Si": 0.07, "Hf": 0.04, "Nd": 0.06, "In": 0.27}, "threshold_shift_V": -0.996, "largest_force_left_eV_per_angstrom": 0.165, "dopants": {"In": {"effective_coordination_number": 4.96, "oxygen_bond_angstrom": 2.187, "share_of_its_oxygens_on_Si": 0.5, "share_of_its_oxygens_on_Hf": 0.4}, "Nd": {"effective_coordination_number": 5.42, "oxygen_bond_angstrom": 2.393, "share_of_its_oxygens_on_Si": 0.25, "share_of_its_oxygens_on_Hf": 0.62}}, "Si_O_Si_bridges": 44, "oxygens_on_one_Si": 8, "O_O_bonds": 0}, "structure_from_the_learned_potentials": {"cell_angstrom": [10.5, 10.5, 30.0], "elements": "O O O O O O Si Si O Si Si O Si Si O O O Si O O O O O Si O Si O O O O O O Si O O Si Si Si O Si O O O O Si O O O Si O O Si Si Si O Si O O O Si O Si O O O Si O O O Si O O O Hf O Hf O O Hf O O O O O Hf Hf O O O O O O Hf O Hf O O O O Hf O O O O O O Hf Hf Hf Hf O O Hf O O O Hf Hf O O O Hf O O O Hf Hf Hf O Hf O O O Hf Hf O O Hf O O O O O Hf O O Nd In O O O O Nd O O Nd O Nd O O O Nd Nd In", "tags": "01001011010111000000111110000110010111011001010100001110001000111111111121122112221212221211211211112221111212112222212221212222212112111211211111111111111111111111", "positions_angstrom": [[6.141, 8.973, 7.67], [8.859, 2.002, 16.248], [9.391, 1.949, 9.43], [10.166, 5.298, 6.624], [0.928, 7.625, 10.178], [6.963, 2.756, 8.783], [8.346, 3.181, 9.509], [8.67, 7.601, 13.287], [1.742, 6.793, 5.852], [4.538, 8.941, 10.89], [8.683, 5.002, 7.23], [9.206, 0.534, 11.5], [10.117, 1.304, 15.555], [2.076, 9.303, 12.899], [5.403, 3.307, 6.825], [3.148, 7.397, 8.029], [1.824, 9.548, 8.353], [3.17, 6.574, 6.624], [3.683, 3.306, 8.803], [4.172, 9.455, 9.419], [5.927, 9.579, 11.385], [6.546, 3.806, 13.038], [9.56, 7.18, 11.982], [3.826, 3.409, 10.436], [4.683, 7.373, 10.596], [0.199, 6.823, 6.374], [8.494, 9.266, 6.946], [4.538, 7.1, 5.896], [6.724, 8.22, 5.375], [2.499, 2.964, 11.235], [10.087, 5.061, 16.33], [7.877, 6.436, 7.009], [0.592, 8.653, 8.94], [2.185, 3.835, 13.661], [10.077, 9.801, 9.424], [9.063, 0.426, 9.89], [0.616, 6.912, 11.615], [6.617, 10.016, 12.785], [7.638, 0.006, 9.184], [6.381, 5.469, 12.888], [5.648, 9.849, 14.041], [3.407, 5.007, 6.876], [8.854, 4.558, 8.804], [0.958, 5.285, 11.727], [5.357, 8.448, 6.313], [5.068, 5.85, 13.667], [4.016, 9.436, 6.655], [1.164, 0.063, 12.339], [8.147, 7.855, 6.164], [7.968, 3.675, 6.545], [6.979, 1.038, 6.837], [7.304, 10.127, 7.658], [10.381, 1.067, 12.511], [5.15, 5.89, 10.275], [5.126, 2.63, 11.141], [4.506, 4.257, 7.791], [0.11, 7.644, 7.776], [5.345, 5.358, 8.705], [7.642, 6.331, 13.503], [3.329, 9.028, 8.104], [9.567, 7.525, 5.396], [6.842, 2.643, 7.173], [7.9, 3.165, 11.051], [7.899, 9.025, 12.982], [3.43, 9.357, 11.997], [6.629, 2.674, 11.892], [3.937, 4.968, 10.812], [4.454, 0.884, 15.796], [6.436, 5.642, 11.23], [1.429, 3.772, 12.225], [1.452, 7.802, 12.696], [0.227, 2.653, 12.235], [10.31, 3.589, 24.623], [5.242, 9.339, 15.971], [6.86, 0.096, 20.889], [10.308, 10.28, 23.098], [5.059, 9.161, 22.811], [3.005, 7.605, 20.15], [5.08, 1.635, 20.529], [5.058, 6.439, 22.611], [5.059, 3.91, 22.802], [6.807, 3.59, 24.621], [5.035, 0.272, 19.022], [8.558, 9.165, 22.805], [6.741, 4.244, 19.136], [6.808, 5.028, 23.092], [10.311, 6.396, 24.563], [10.306, 1.146, 24.575], [6.802, 4.633, 17.139], [1.558, 9.16, 22.806], [0.029, 7.688, 20.254], [3.287, 5.205, 20.987], [1.558, 7.687, 24.195], [3.311, 10.494, 20.971], [3.221, 3.851, 18.899], [8.56, 3.915, 22.809], [8.041, 2.691, 18.754], [1.612, 10.122, 18.98], [6.769, 5.663, 20.797], [6.864, 9.634, 19.053], [5.066, 1.189, 22.614], [8.559, 6.442, 22.609], [3.306, 8.836, 24.625], [5.16, 2.872, 18.766], [1.805, 2.253, 18.611], [5.24, 3.367, 15.243], [3.587, 9.314, 19.289], [1.559, 2.441, 24.2], [4.819, 6.536, 20.484], [5.058, 7.689, 24.198], [1.562, 5.043, 18.938], [10.318, 2.461, 20.345], [10.311, 5.026, 23.092], [3.309, 6.393, 24.567], [1.563, 6.437, 22.609], [10.307, 8.837, 24.622], [3.308, 10.274, 23.097], [10.197, 9.237, 18.99], [6.808, 6.396, 24.566], [6.809, 8.838, 24.624], [8.56, 1.194, 22.614], [1.505, 1.272, 20.443], [1.56, 3.908, 22.805], [3.636, 9.141, 17.257], [3.31, 3.587, 24.622], [3.31, 5.026, 23.092], [8.558, 7.692, 24.194], [5.06, 2.442, 24.196], [3.311, 1.145, 24.566], [8.535, 1.554, 20.479], [1.555, 1.188, 22.617], [6.768, 2.763, 20.841], [2.259, 9.474, 14.499], [6.809, 10.28, 23.099], [8.755, 6.543, 20.47], [10.342, 10.465, 20.947], [6.689, 10.087, 17.077], [8.559, 2.442, 24.2], [10.375, 8.035, 17.411], [10.258, 5.271, 21.039], [6.813, 1.147, 24.574], [3.271, 2.544, 20.593], [8.694, 0.141, 18.945], [1.488, 6.241, 20.485], [6.728, 1.214, 12.64], [5.426, 8.261, 19.638], [10.154, 3.508, 18.074], [0.944, 8.123, 15.601], [0.211, 10.474, 16.305], [2.277, 6.517, 15.576], [8.601, 5.355, 18.909], [9.531, 7.704, 14.652], [6.577, 2.14, 16.679], [8.202, 8.083, 19.2], [9.792, 0.949, 13.995], [8.397, 6.58, 16.698], [6.054, 7.525, 16.173], [2.37, 0.819, 16.836], [3.038, 3.915, 16.876], [4.818, 5.396, 18.875], [0.878, 2.376, 15.719], [4.68, 5.592, 15.952], [4.185, 2.218, 13.924], [1.457, 4.6, 15.556]]}, "structure_after_r2SCAN": {"cell_angstrom": [10.5, 10.5, 30.0], "elements": "O O O O O O Si Si O Si Si O Si Si O O O Si O O O O O Si O Si O O O O O O Si O O Si Si Si O Si O O O O Si O O O Si O O Si Si Si O Si O O O Si O Si O O O Si O O O Si O O O Hf O Hf O O Hf O O O O O Hf Hf O O O O O O Hf O Hf O O O O Hf O O O O O O Hf Hf Hf Hf O O Hf O O O Hf Hf O O O Hf O O O Hf Hf Hf O Hf O O O Hf Hf O O Hf O O O O O Hf O O Nd In O O O O Nd O O Nd O Nd O O O Nd Nd In", "tags": "01001011010111000000111110000110010111011001010100001110001000111111111121122112221212221211211211112221111212112222212221212222212112111211211111111111111111111111", "positions_angstrom": [[6.141, 8.973, 7.67], [8.259, 1.784, 16.197], [9.391, 1.949, 9.43], [10.166, 5.298, 6.624], [0.808, 7.615, 10.189], [6.963, 2.756, 8.783], [8.333, 3.181, 9.532], [8.462, 7.706, 13.332], [1.742, 6.793, 5.852], [4.437, 8.95, 10.904], [8.683, 5.002, 7.23], [9.149, 0.462, 11.472], [9.61, 1.348, 15.46], [1.968, 9.26, 12.914], [5.403, 3.307, 6.825], [3.148, 7.397, 8.029], [1.824, 9.548, 8.353], [3.17, 6.574, 6.624], [3.683, 3.306, 8.803], [4.172, 9.455, 9.419], [5.767, 9.653, 11.437], [6.597, 3.907, 13.084], [9.355, 7.261, 12.018], [3.763, 3.466, 10.447], [4.634, 7.393, 10.612], [0.199, 6.823, 6.374], [8.494, 9.266, 6.946], [4.538, 7.1, 5.896], [6.724, 8.22, 5.375], [2.437, 3.055, 11.287], [9.422, 5.116, 16.207], [7.877, 6.436, 7.009], [0.592, 8.653, 8.94], [1.865, 3.862, 13.704], [10.077, 9.801, 9.424], [9.056, 0.421, 9.873], [0.406, 6.949, 11.628], [6.396, 10.135, 12.853], [7.638, 0.006, 9.184], [6.239, 5.513, 12.898], [5.286, 10.101, 14.009], [3.407, 5.007, 6.876], [8.854, 4.558, 8.804], [0.741, 5.314, 11.706], [5.357, 8.448, 6.313], [4.832, 5.834, 13.525], [4.016, 9.436, 6.655], [1.033, 0.107, 12.607], [8.147, 7.855, 6.164], [7.968, 3.675, 6.545], [6.979, 1.038, 6.837], [7.304, 10.127, 7.658], [10.217, 1.098, 12.516], [5.104, 5.918, 10.269], [5.043, 2.726, 11.222], [4.506, 4.257, 7.791], [0.11, 7.644, 7.776], [5.345, 5.358, 8.705], [7.401, 6.464, 13.589], [3.329, 9.028, 8.104], [9.567, 7.525, 5.396], [6.842, 2.643, 7.173], [7.835, 3.163, 11.055], [7.652, 9.123, 13.092], [3.209, 9.361, 11.872], [6.57, 2.752, 11.967], [3.841, 5.035, 10.744], [3.73, 1.024, 15.648], [6.372, 5.655, 11.233], [1.247, 3.818, 12.205], [1.256, 7.818, 12.698], [0.12, 2.635, 12.112], [9.424, 3.718, 24.457], [4.277, 9.384, 15.692], [5.946, 0.225, 20.704], [9.422, 10.408, 22.932], [4.173, 9.29, 22.644], [2.119, 7.702, 19.961], [4.262, 1.749, 20.356], [4.172, 6.568, 22.445], [4.173, 4.038, 22.635], [5.92, 3.719, 24.454], [4.09, 0.395, 18.842], [7.672, 9.293, 22.639], [5.924, 4.399, 18.895], [5.922, 5.157, 22.925], [9.425, 6.524, 24.397], [9.42, 1.275, 24.408], [6.08, 4.874, 16.964], [0.672, 9.288, 22.64], [-0.856, 7.806, 20.201], [2.412, 5.322, 20.8], [0.672, 7.816, 24.028], [2.409, 10.605, 20.826], [2.422, 4.02, 18.805], [7.673, 4.043, 22.643], [7.194, 2.798, 18.524], [0.722, 10.344, 18.853], [5.916, 5.786, 20.598], [5.971, 9.705, 18.863], [4.18, 1.317, 22.448], [7.672, 6.571, 22.442], [2.419, 8.964, 24.459], [4.376, 2.971, 18.576], [0.938, 2.483, 18.537], [4.876, 3.351, 15.011], [2.663, 9.439, 19.149], [0.672, 2.569, 24.033], [3.955, 6.66, 20.312], [4.172, 7.817, 24.031], [0.727, 5.181, 18.724], [9.422, 2.571, 20.189], [9.425, 5.155, 22.925], [2.423, 6.522, 24.401], [0.677, 6.566, 22.443], [9.421, 8.966, 24.456], [2.422, 10.402, 22.93], [9.33, 9.373, 18.979], [5.922, 6.525, 24.4], [5.923, 8.966, 24.457], [7.674, 1.323, 22.448], [0.646, 1.428, 20.305], [0.674, 4.036, 22.639], [2.602, 9.308, 17.103], [2.424, 3.716, 24.456], [2.423, 5.154, 22.926], [7.672, 7.821, 24.027], [4.174, 2.571, 24.03], [2.425, 1.274, 24.4], [7.642, 1.679, 20.307], [0.668, 1.316, 22.45], [5.943, 2.894, 20.668], [2.402, 9.282, 14.458], [5.923, 10.409, 22.932], [7.893, 6.637, 20.303], [9.465, 10.588, 20.805], [5.731, 10.16, 16.947], [7.673, 2.57, 24.034], [9.691, 8.198, 17.397], [9.398, 5.369, 20.877], [5.927, 1.276, 24.408], [2.465, 2.674, 20.446], [7.794, 0.236, 18.808], [0.606, 6.347, 20.308], [6.652, 1.277, 12.642], [4.519, 8.388, 19.488], [9.344, 3.566, 17.929], [0.658, 8.336, 15.836], [-0.027, 10.546, 15.978], [1.767, 6.573, 15.639], [7.865, 5.455, 18.731], [9.289, 7.798, 14.704], [5.919, 2.061, 16.573], [7.349, 8.18, 19.025], [9.387, 1.155, 13.868], [7.894, 6.693, 16.55], [5.094, 7.645, 15.973], [1.817, 1.2, 16.851], [2.437, 3.904, 16.763], [4.008, 5.51, 18.714], [0.191, 2.558, 15.773], [4.146, 5.537, 15.725], [3.737, 2.174, 13.743], [0.863, 4.71, 15.566]]}, "notes_on_the_results": {"known_limit": "Where our DFT code holds a lanthanide's 4f shell in the core, it uses pslibrary's PAW files with an added f projector. That projector was set by agreement with VASP, so a repeat in VASP isn't wholly independent. "}, "run_times": ["melt and quench of 2 cells with the learned potential PET-MAD, 64 runs (164 atoms): 2,383 to 6,488 s each on 4 vCPUs (AMD EPYC, Intel Xeon).", "r²SCAN relaxation in our DFT code, 128 runs (164 atoms): 178 to 1,226 s each on 16 vCPUs (AMD EPYC, Intel Xeon).", "HSE06 single point in our DFT code, 4 runs (164 atoms): 500 to 1,017 s each on 16 vCPUs (AMD EPYC, Intel Xeon)."]}